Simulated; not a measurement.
{"formula": "BiScV2O8", "space_group": "P-3m1", "property": "surface energy and band edges", "of": {"face": "(1 1 -2 0)", "termination": "2 O, with BiScV2O4 at 1.45 Å beneath it as cut"}, "method": {"name": "r²SCAN on a slab, with HSE06 for the band edges that are marked so", "program": "dft", "known_error": "In our tests on ten faces, ionisation energies were on average 0.4 eV off in HSE06 and 0.8 in r²SCAN, and up to 1.1 and 1.7 too low (MgO), and seven faces' affinities 0.3 and 0.4 eV off on average, and up to 0.9 and 1.2; the surface energy is untested."}, "notes": ["The band edges are the crystal's own, and leave out the face's states in the gap.", "The cut isn't flat, but goes round some atoms.", "The cut breaks 6.4 Bi–O (2.42 Å) and 6.4 Sc–O (2.10 Å) bonds per nm², for the two new faces together.", "The slab is bare and stoichiometric. A learned potential (PET-OMat) chose its cut and starting positions, from which r²SCAN relaxed it, with its middle held. A reconstruction may have been missed.", "The remaining notes are on the crystal's structure and ground state.", "With spin–orbit coupling a gap in r²SCAN is usually too narrow, so it needn't be nearer the real one than the gap without."], "caution": "Some of these results are doubtful; see the notes after them.", "structure": {"cell": {"a": 5.624, "c": 6.443}, "sites": [["Bi", "1a", 0, 0, 0], ["Sc", "1b", 0, 0, 0.5], ["V", "2d", "1/3", "2/3", 0.2072], ["O", "2d", "1/3", "2/3", 0.9558], ["O", "6i", 0.1615, 0.8385, 0.2845]], "relaxed_in": "r²SCAN", "starting_structure": "a calculated one from the Alexandria database", "slab": {"atoms": 72, "thickness_A": 16.9, "surface_cell": {"a": 6.44, "b": 9.74, "gamma": 90.0}}}, "values": {"surface_energy_J_per_m2": null, "ionisation_energy_eV": 8.16, "electron_affinity_eV": 5.12, "ionisation_energy_hse06_eV": 8.75, "electron_affinity_hse06_eV": 4.76, "gap_at_face_eV": 2.84, "empty_surface_states_below_conduction_bottom_eV": 0.19, "tensile_surface_stress_averaged_over_directions_N_per_m": 0.3, "outer_atoms_move_out_from_slab_middle_A": {"O": -0.13}}, "ground_state": {"method": "r²SCAN", "program": "dft", "energy_above_hull_meV_per_atom": 84, "magnetic_order": "none"}, "notes_on_the_results": {"notes": ["Relaxed in a learned potential, the crystal would itself distort in this face's cell. That may have lowered the surface energy by up to 0.11 J/m², so it isn't given as a value. The slab's free planes may have distorted too, so its other values are less sure.", "Relaxing moves O atoms by up to 1.0 Å, so the values are of a face that has rearranged, and may no longer end as it was cut.", "The surface energy isn't converged with thickness: a thinner slab gives 1.06 J/m².", "The surface stress isn't converged with thickness: a thinner slab gives 0.6 N/m.", "The values leave out spin–orbit coupling, which takes the crystal's gap from 3.04 to 2.53 eV, and can move both band edges.", "The remaining notes are on the crystal's structure and ground state.", "Without spin–orbit coupling, a wide gap in r²SCAN of an oxide of Bi is typically within about 10% of the measured edge of absorption."]}, "run_times": {"this_property": ["The learned potential PET-OMat, first guess at the structure, which DFT may not use (12 atoms): 14 s on 4 vCPUs (AMD EPYC).", "The learned potential PET-OMat, screening and relaxations of candidate slabs, 5 runs (at most 128 atoms): from 3.0 min (1 face) to 18 min (12 faces) on 16 vCPUs, summing to 35 min.", "r²SCAN relaxation in a fixed cell, 6 runs (cell with vacuum): from 29 s (48 atoms, 6 k-points, 8 steps) to 3.6 min (96 atoms, 4 k-points, 12 steps) on 16 vCPUs, summing to 8.0 min.", "r²SCAN single point, 12 runs: from 27 s (72 atoms, 12 k-points, cell with vacuum) to 22 min (108 atoms, 40 k-points, cell with vacuum) on 16 vCPUs (Intel Xeon), summing to 47 min.", "r²SCAN single point, 6 runs: from 11 s (12 atoms, 108 k-points) to 47 s (48 atoms, 4 k-points, cell with vacuum) on 4 vCPUs (Intel Xeon), summing to 2.5 min.", "r²SCAN single point with band energies, 3 runs (bands at 17 k-points, cell with vacuum): from 84 s (72 atoms, 12 k-points) to 3.6 min (144 atoms, 6 k-points) on 16 vCPUs (Intel Xeon), summing to 7.0 min.", "r²SCAN single point with band energies, 2 runs (12 atoms, bands at 1 k-point): 8 s (36 k-points) and 9 s (4×4×4 k-mesh) on 4 vCPUs (Intel Xeon).", "HSE06 single point with band energies (12 atoms, 36 k-points, bands at 3 k-points): 19 s on 16 vCPUs (Intel Xeon).", "HSE06 single point (48 atoms, 4 k-points, cell with vacuum): 1.9 min on 16 vCPUs (Intel Xeon).", "Together these used 27 vCPU-hours.", "These runs were for 5 cuts of its faces together."]}}